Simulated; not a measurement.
{"formula": "C17H14ClFN2O", "space_group": "P-1", "property": "effective masses", "method": {"name": "r²SCAN+rVV10 without spin–orbit coupling or phonons, as the bare bands' conductivity masses, averaged over each edge's carriers at 300 K", "program": "The DFT code and BoltzTraP2 26.3.1"}, "notes": ["A carrier's mass is the harmonic mean over directions.", "The distance to the next band is the least at one k-point, among the states within 0.1 eV of the edge.", "A density-of-states mass gives the effective density of states at 300 K, and can lie under the conductivity mass where a band isn't parabolic.", "Values are capped at 50 mₑ. A heavier mass is only rough, and the interpolation's noise can make it far too light.", "Coordinates of k are in the reciprocal axes of the conventional cell.", "The remaining notes are on the crystal's structure and ground state.", "In a crystal of molecules, the gap in r²SCAN+rVV10 was typically 35 to 45% narrower than by G₀W₀ in our tests."], "caution": "Some of these results are doubtful; see the notes after them.", "values": {"electron_mass_mₑ": 39, "electron_masses_by_direction_mₑ": {"at 19° from the normal to the ab plane": 22, "at 13° from [110]": 49, "at 20° from [1−10]": "over 50"}, "electron_density_of_states_mass_mₑ": 16, "effective_density_of_conduction_states_at_300_K_per_cm3": 1.6e+21, "conduction_bottom_at": "near k = (0.22, −0.4, 0.16)", "distance_to_the_next_conduction_band_eV": 0.0, "hole_mass_mₑ": 16, "hole_masses_by_direction_mₑ": {"at 11° from the normal to the ab plane": 5.8, "at 16° from [110]": "over 50", "at 29° from [1−10]": "over 50"}, "hole_density_of_states_mass_mₑ": 14, "effective_density_of_valence_states_at_300_K_per_cm3": 1.2e+21, "valence_top_at": "zone-boundary point k = (0, 0, 0.5)", "distance_to_the_next_valence_band_eV": 0.03}, "structure": {"cell": {"a": 7.834, "b": 9.519, "c": 10.489, "alpha": 71.24, "beta": 73.47, "gamma": 78.96}, "sites": [["C", "2i", 0.021, 0.164, 0.0961], ["C", "2i", 0.0236, 0.4289, 0.7269], ["C", "2i", 0.0445, 1.0027, 0.321], ["C", "2i", 0.051, 0.41, 0.2992], ["C", "2i", 0.0983, 0.0689, 0.6719], ["C", "2i", 0.1028, 0.1216, 0.2069], ["C", "2i", 0.1201, 0.9072, 0.8997], ["C", "2i", 0.1802, 0.0212, 0.7819], ["C", "2i", 0.2465, 0.2088, 0.2039], ["C", "2i", 0.3526, 0.3874, 0.9908], ["C", "2i", 0.3443, 0.546, 0.3708], ["C", "2i", 0.3675, 0.6026, 0.7787], ["C", "2i", 0.3986, 0.229, 0.072], ["C", "2i", 0.4134, 0.4029, 0.4337], ["C", "2i", 0.4204, 0.6113, 0.2329], ["C", "2i", 0.4346, 0.4583, 0.8466], ["C", "2i", 0.4425, 0.6716, 0.6412], ["H", "2i", 0.0644, 0.2562, 0.006], ["H", "2i", 0.0477, 0.3987, 0.6311], ["H", "2i", 0.0639, 0.6449, 0.1893], ["H", "2i", 0.1081, 0.966, 0.4072], ["H", "2i", 0.1435, 0.1594, 0.5811], ["H", "2i", 0.1521, 0.4164, 0.7534], ["H", "2i", 0.1827, 0.8742, 0.9862], ["H", "2i", 0.2335, 0.607, 0.4276], ["H", "2i", 0.2945, 0.1617, 0.2985], ["H", "2i", 0.2526, 0.6578, 0.8367], ["H", "2i", 0.3571, 0.3506, 0.5421], ["H", "2i", 0.4067, 0.1475, 0.0172], ["H", "2i", 0.3859, 0.7822, 0.5916], ["H", "2i", 0.5289, 0.2195, 0.0948], ["O", "2i", -0.0058, 0.6838, 0.5886], ["N", "2i", 0.1723, 0.3667, 0.1932], ["N", "2i", 0.2293, 0.4613, 0.0636], ["Cl", "2i", 0.3643, 0.1054, 0.7727], ["F", "2i", 0.348, 0.7498, 0.1734]], "relaxed_in": "r²SCAN+rVV10", "starting_structure": "a measured one from the Crystallography Open Database"}, "ground_state": {"method": "r²SCAN+rVV10", "program": "dft", "energy_above_hull_meV_per_atom": 278, "magnetic_order": "none"}, "notes_on_the_results": {"notes": ["Electrons, whose edge lies at a point near k = (0.22, −0.4, 0.16): 22.0 mₑ at 19° from the normal to the ab plane, 49.1 at 13° from [110] and 86 at 20° from [1−10], with a harmonic mean of 38.7. Their density-of-states mass, with all bands and valleys, is 15.8 mₑ. At the edge's own wavevector, the next band lies 0.06 eV higher. Among the states within 0.1 eV of the edge, that vertical distance falls to zero.", "Holes, whose edge lies at the zone-boundary point k = (0, 0, 0.5): 5.82 mₑ at 11° from the normal to the ab plane, 61 at 16° from [110] and 200 at 29° from [1−10], with a harmonic mean of 15.5. Their density-of-states mass, with all bands and valleys, is 13.5 mₑ. At the edge's own wavevector, the next band lies 0.06 eV lower. Among the states within 0.1 eV of the edge, that vertical distance falls to about 0.03 eV.", "HSE06 puts the conduction bottom at zone-boundary point k = (0, 0.5, 0), so the electrons' masses may differ from these.", "The remaining notes are on the crystal's structure and ground state.", "Its volume ends 9% smaller than in the measured structure from which it began. The calculation leaves out thermal and zero-point expansion."], "on_the_method": {"known_error": "We have no test on crystals of molecules or on bands as narrow as its electrons' and holes', whose masses depend strongly on the functional, and whose real carriers often hop as small polarons."}}, "run_times": {"this_property": ["r²SCAN+rVV10 single point with band energies, 6 runs (72 atoms, 18 k-points): from 18 s (bands at 7 k-points) to 1.9 min (bands at 320 k-points) on 16 vCPUs (Intel Xeon), summing to 6.1 min.", "BoltzTraP2, band interpolation and Boltzmann transport (72 atoms, 4 bands, 271 irreducible k-points): 4 s on 4 vCPUs (AMD EPYC).", "Together these used 98 vCPU-minutes."]}}